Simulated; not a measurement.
{"formula": "Tl2InUI6", "space_group": "R3", "property": "band gap", "method": {"name": "HSE06, without phonons or spin–orbit coupling", "program": "dft", "known_error": "We have no test on such magnets, and in our tests on four magnetic dioxides of actinides HSE06 missed the measured gap by 0.3 eV on average."}, "notes": ["The least direct gap is taken within one spin.", "Spin–orbit coupling, which is left out, may narrow this gap.", "In our tests on 202 insulators with thallium, it took 0.15 eV off the gap in the median, and up to 1.0.", "Coordinates of k are in the reciprocal axes of the conventional cell.", "The remaining notes are on the crystal's structure and ground state.", "The ground state's moments on uranium are the spins alone, without the orbital moments that spin–orbit coupling brings. The real moments on uranium, and their order, may be quite different, or they may vanish.", "r²SCAN+U can choose the wrong magnetic order, or give one to a crystal that really has none."], "caution": "The crystal's structure or ground state is in some doubt; see the notes after the results.", "structure": {"cell": {"a": 8.664, "c": 22.364}, "sites": [["Tl", "3a", 0, 0, 0], ["Tl", "3a", 0, 0, 0.4885], ["In", "3a", 0, 0, 0.1964], ["U", "3a", 0, 0, 0.6888], ["I", "9b", 0.009, 0.3866, 0.4321], ["I", "9b", 0.0525, 0.6805, 0.268]], "relaxed_in": "r²SCAN+U (U = 1 eV on uranium)", "starting_structure": "a calculated one from the Alexandria database"}, "values": {"band_gap_eV": 2.59, "gap_type": "indirect", "valence_top_at": "zone-boundary point k = (0, 0, 1.5)", "conduction_bottom_at": "zone-boundary point k = (0.5, 0, 0.5)", "least_direct_gap_eV": 2.8, "least_direct_gap_at": "zone-boundary point k = (0.5, 0, 0.5)", "band_gap_with_spin_orbit_eV": null, "sizes_of_the_largest_moments_within_atomic_spheres_μB": {"U": 2.86}}, "ground_state": {"method": "r²SCAN+U", "program": "dft", "energy_above_hull_meV_per_atom": 40, "band_gap_eV": 2.12, "band_gap_with_spin_orbit_eV": 1.82, "magnetic_order": "ferromagnetic", "kind_of_order_is_decided_in_this_method": false}, "notes_on_the_results": {"notes": ["Both edges belong to the majority spin.", "HSE06 with spin–orbit coupling isn't set up here for magnets. The change that the coupling makes in r²SCAN+U would leave a gap of 2.28 eV, but what it does to this partly filled shell there needn't hold in HSE06.", "The remaining notes are on the crystal's structure and ground state.", "The magnetic order is undecided, since the lowest states are too close to rank with confidence. The spins lie 8.7 Å or more apart and hardly couple, so they would be paramagnetic at all but the lowest temperatures.", "The gap depends on the order: in r²SCAN+U and on the same k-points, another state, with opposed spins and no net moment, has a gap that is 0.17 eV wider."]}, "run_times": {"this_property": ["HSE06 single point with band energies, 2 runs (10 atoms, 16 k-points, bands at 2 k-points, spin-polarised): 6.4 to 11 min each on 16 vCPUs (Intel Xeon).", "PBEsol+U single point, 4 runs (10 atoms, 9 k-points, spin-polarised): 20 s to 5.1 min each on 4 vCPUs (Intel Xeon), summing to 12 min.", "PBEsol+U search for the lowest filling of the orbitals (10 atoms, 9 k-points, spin-polarised, light settings): 9.6 min on 4 vCPUs (Intel Xeon).", "Together these used 6.0 vCPU-hours."]}}